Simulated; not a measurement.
{"material": "amorphous As₄₄Ge₂₅Se₃₁", "family": "selector and phase-change alloys", "design": {"base": "As", "second": "Se", "second_percent": 31, "third": "Ge", "third_percent": 25, "fourth": null, "fourth_percent": 0}, "nominal_atomic_percent": {"As": 44.0, "Ge": 25.0, "Se": 31.0}, "method": "One cell of this glass, which learned potentials quenched from the melt and DFT then relaxed. One cell's values scatter about the glass's. The melts were cooled under a load, which was chosen to bring six trial glasses near their measured densities. So fast a quench leaves more disorder than a real glass has, and the composition may really crystallise or unmix. VASP then calculated the cells in r²SCAN+rVV10 at one k-point, without spin. A cell counts as relaxed if no force is over 0.15 eV/Å. A learned potential proposes how the ions follow a strain or a field, and directions in which it slides are pinned. That can leave one cell's modulus a fifth too high. The moduli are Voigt's averages, an upper bound. Neighbours are counted within 0.4 Å of the sum of their covalent radii but not across four-membered rings, and their means are over the atoms. The mean bond length averages each kind of bond's median. The formation energy is from the elements' crystals and molecules, whose runs had their own cutoff and k-meshes, with no correction. The electrons' responses are plain r²SCAN's. The spectrum is of independent electrons on a finer mesh, with the empty bands raised by HSE06's shift. Tauc's line is fitted where α is 100,000 to 400,000 per cm. The index is at 1550 nm, from that spectrum alone. The index leaves out the defects' absorption, below the Tauc gap or under 0.25 eV in r²SCAN. A nearly gapless cell's index can be a fifth from the others'.", "check_against_measurements": {"summary": "Against measurements on chalcogenide films and glasses, this method's mean error, and its root-mean-square error in a change, were: density 3% low and 4% (32 cases, and 1 with no value); Young's modulus 14% low and 20% (32 cases); index 7% high and 11% (18 cases); dielectric constant κ 4% high and 24% (8 cases, and 2 with no value); Tauc gap 22% low and 29% (27 cases). Over amorphous materials of all sorts, they were 1% high and 2% for 50 bond lengths, and 1% high and 13% for 53 coordination numbers. Between like materials the Tauc gap did no better than predicting no change. There were too few cases to judge dielectric constant κ. No formation energy or thermal conductivity was compared.", "properties": {"density": {"bar": "met", "least_change_taken_as_resolved": "10%"}, "Young's modulus": {"bar": "missed, with an error in a change of 20%, against a bar of 13% and 44% for predicting no change", "least_change_taken_as_resolved": "22%"}, "refractive index": {"bar": "missed, with an error in a change of 11%, against a bar of 3.5% and 22% for predicting no change", "least_change_taken_as_resolved": "13%"}, "mean bond length": {"bar": "missed, with an error in a change of 2.7% among films, against a bar of 2% and 22% for predicting no change", "least_change_taken_as_resolved": "4%"}, "mean coordination number": {"bar": "missed, with an error in a change of 13% (15% among films), against a bar of 10% and 69% for predicting no change", "least_change_taken_as_resolved": "17%"}}, "failed": {"Tauc gap, between like materials": "an error in a change of 29%, against a bar of 9% and 24% for predicting no change"}}, "atoms_in_the_cell": {"As": 44, "Ge": 25, "Se": 31}, "density_g_per_cm3": 4.717, "youngs_modulus_gpa": 29.511, "mean_coordination": 2.96, "mean_bond_length_angstrom": 2.459, "formation_energy_ev_per_atom": -0.026, "refractive_index": 3.606, "tauc_gap_ev": 0.887, "bulk_modulus_gpa": 20.621, "shear_modulus_gpa": 11.697, "hse06_gap_between_levels_at_gamma_ev": 0.561, "failures": ["It gave no response to a field. Its ε∞ was very uneven or far too large, as a level in the gap can make it, and is left out."], "structure_from_the_learned_potential": {"cubic_cell_side_angstrom": 13.835, "positions_angstrom": {"As": [[5.602, 5.045, 8.325], [0.272, 6.72, 11.481], [5.811, 1.24, 0.443], [8.576, 2.319, 5.991], [2.36, 9.41, 12.552], [3.403, 2.066, 8.938], [12.098, 7.529, 6.482], [1.324, 2.737, 10.153], [11.292, 12.607, 9.067], [2.67, 13.666, 8.043], [8.161, 6.553, 10.021], [6.641, 2.081, 8.848], [5.489, 3.716, 13.814], [6.759, 0.741, 6.737], [8.783, 3.156, 1.185], [9.368, 13.055, 7.529], [0.579, 7.956, 13.613], [8.174, 5.24, 7.883], [2.452, 2.639, 12.359], [2.333, 7.167, 7.104], [12.158, 7.877, 10.21], [8.946, 2.875, 8.407], [5.027, 0.744, 11.931], [10.974, 8.88, 8.171], [11.893, 8.888, 4.423], [10.374, 0.648, 5.814], [10.603, 8.583, 12.064], [7.645, 5.003, 13.744], [3.745, 7.27, 1.721], [2.241, 7.855, 10.583], [5.745, 7.081, 9.643], [9.52, 12.898, 4.066], [9.176, 11.204, 5.871], [4.715, 3.172, 11.491], [8.171, 4.396, 11.363], [8.104, 1.424, 13.363], [3.648, 6.073, 11.659], [9.021, 13.041, 0.37], [11.558, 11.182, 5.292], [5.911, 6.606, 2.652], [7.172, 0.408, 10.64], [12.182, 3.284, 12.378], [4.824, 12.4, 7.516], [1.888, 4.927, 13.084]], "Ge": [[0.371, 0.467, 10.385], [3.5, 4.946, 1.074], [6.537, 11.516, 2.748], [4.214, 7.893, 13.258], [11.257, 3.221, 0.816], [3.976, 5.38, 6.539], [0.089, 4.736, 5.601], [12.204, 10.89, 7.607], [0.554, 9.258, 4.232], [10.546, 4.956, 11.719], [4.884, 1.818, 5.452], [11.222, 13.781, 13.394], [1.283, 11.34, 5.258], [6.468, 10.671, 12.871], [12.595, 9.585, 13.158], [3.663, 12.189, 5.242], [10.201, 5.929, 6.261], [3.078, 3.072, 6.712], [6.222, 8.969, 8.095], [13.364, 13.031, 12.389], [10.427, 3.763, 3.871], [0.213, 11.785, 1.869], [4.7, 5.057, 4.176], [6.502, 8.563, 4.072], [6.193, 12.191, 9.662]], "Se": [[4.115, 10.059, 7.758], [6.207, 3.25, 4.061], [0.2, 13.038, 3.899], [7.353, 7.984, 6.212], [4.814, 11.026, 11.235], [5.389, 11.955, 0.714], [0.776, 5.567, 7.939], [11.815, 1.03, 1.586], [0.986, 2.411, 5.867], [4.76, 10.343, 3.924], [6.602, 8.351, 13.2], [1.993, 7.435, 4.703], [9.268, 5.964, 4.089], [8.159, 9.785, 2.771], [13.349, 10.9, 11.316], [12.805, 0.514, 8.431], [10.828, 6.627, 13.402], [2.179, 12.753, 10.161], [11.563, 3.901, 6.236], [12.293, 4.606, 2.384], [11.882, 10.957, 1.187], [8.625, 11.555, 12.355], [3.805, 0.291, 3.886], [1.268, 13.093, 0.189], [2.77, 4.016, 3.089], [7.796, 10.491, 9.088], [0.743, 10.83, 7.545], [1.495, 9.817, 2.091], [10.769, 1.531, 11.601], [11.348, 5.704, 9.587], [7.219, 13.593, 3.65]]}}, "structure_relaxed_by_dft": {"cubic_cell_side_angstrom": 13.858, "positions_angstrom": {"As": [[5.454, 5.041, 8.545], [0.236, 6.741, 11.54], [5.841, 1.253, 0.464], [8.624, 2.338, 6.014], [2.332, 9.44, 12.62], [3.504, 2.063, 8.987], [11.949, 7.579, 6.336], [1.4, 2.731, 10.127], [11.377, 12.547, 9.023], [2.922, 13.647, 8.045], [8.142, 6.514, 10.103], [6.632, 2.038, 8.879], [5.53, 3.73, 0.019], [6.781, 0.738, 6.748], [8.817, 3.114, 1.263], [9.43, 13.046, 7.551], [0.556, 7.995, 13.694], [7.958, 5.232, 7.945], [2.505, 2.622, 12.359], [2.334, 7.276, 7.072], [12.271, 7.867, 10.16], [8.903, 2.944, 8.434], [5.086, 0.684, 11.97], [10.902, 8.889, 8.0], [11.883, 8.924, 4.28], [10.402, 0.637, 5.798], [10.681, 8.581, 11.983], [7.722, 5.003, 13.85], [3.745, 7.236, 1.739], [2.165, 7.915, 10.608], [5.743, 7.137, 9.782], [9.477, 12.946, 4.039], [9.187, 11.213, 5.853], [4.8, 3.135, 11.515], [8.187, 4.367, 11.462], [8.142, 1.43, 13.397], [3.583, 6.111, 11.667], [9.043, 13.074, 0.398], [11.558, 11.217, 5.144], [5.927, 6.634, 2.674], [7.257, 0.397, 10.681], [12.202, 3.293, 12.436], [5.112, 12.374, 7.603], [1.872, 4.889, 13.119]], "Ge": [[0.421, 0.447, 10.292], [3.485, 4.896, 1.09], [6.498, 11.574, 2.776], [4.172, 7.888, 13.305], [11.278, 3.196, 0.846], [3.954, 5.409, 6.611], [0.018, 4.824, 5.708], [12.22, 10.865, 7.462], [0.515, 9.312, 4.168], [10.577, 4.983, 11.766], [4.878, 1.796, 5.464], [11.261, 13.78, 13.382], [1.283, 11.375, 5.159], [6.482, 10.684, 12.929], [12.629, 9.619, 13.117], [3.641, 12.226, 5.388], [10.08, 5.896, 6.241], [3.115, 3.078, 6.752], [6.303, 8.954, 8.161], [13.412, 13.088, 12.321], [10.5, 3.667, 3.903], [0.215, 11.864, 1.806], [4.71, 5.101, 4.244], [6.442, 8.622, 4.077], [6.306, 12.162, 9.751]], "Se": [[4.227, 10.045, 7.777], [6.224, 3.294, 4.137], [0.156, 13.112, 3.815], [7.231, 7.868, 6.193], [4.845, 11.058, 11.293], [5.412, 12.032, 0.713], [0.641, 5.863, 7.989], [11.849, 0.992, 1.568], [0.951, 2.509, 6.038], [4.709, 10.343, 3.853], [6.551, 8.358, 13.277], [1.993, 7.488, 4.655], [9.229, 5.816, 4.01], [8.144, 9.867, 2.822], [13.44, 10.924, 11.294], [12.858, 0.478, 8.363], [10.893, 6.666, 13.432], [2.232, 12.737, 10.116], [11.592, 3.883, 6.281], [12.347, 4.596, 2.377], [11.904, 11.033, 1.094], [8.659, 11.532, 12.424], [3.688, 0.297, 3.949], [1.255, 13.212, 0.144], [2.771, 4.042, 3.157], [7.913, 10.432, 9.199], [0.739, 10.735, 7.443], [1.51, 9.892, 2.024], [10.805, 1.538, 11.599], [11.369, 5.699, 9.632], [7.167, 13.654, 3.672]]}}, "run_times": ["melt and quench on a learned NEP in LAMMPS, and an anneal on PET-MAD-S 1.6, 6 runs (100 atoms): 844 to 955 s each on 4 vCPUs (AMD EPYC, Intel Xeon).", "r²SCAN+rVV10 relaxation in VASP, 6 runs (100 atoms): 279 to 1,085 s each on 16 vCPUs (AMD EPYC, Intel Xeon).", "r²SCAN response to a field in VASP, 3 runs (100 atoms): 2,195 to 3,409 s each on 16 vCPUs (AMD EPYC).", "r²SCAN+rVV10 force constants in VASP, 3 runs (100 atoms): 525 to 722 s each on 16 vCPUs (AMD EPYC).", "r²SCAN+rVV10 elastic constants in VASP, 6 runs (100 atoms): 613 to 1,067 s each on 16 vCPUs (AMD EPYC).", "HSE06 levels in VASP, 4 runs (100 atoms): 157 to 270 s each on 16 vCPUs (AMD EPYC, Intel Xeon).", "r²SCAN optical spectrum in VASP, 4 runs (100 atoms): 385 to 721 s each on 16 vCPUs (AMD EPYC, Intel Xeon).", "r²SCAN response to a field in VASP, with no result: 91 s on 16 vCPUs (AMD EPYC)."]}